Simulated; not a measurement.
{"formula": "Rb2PbCeSe4", "space_group": "P2/m", "property": "refractive index and optical absorption", "method": {"name": "r²SCAN+rVV10 by independent particles, moved to HSE06's gap, without excitons, local fields, phonons or spin–orbit coupling", "program": "dft", "known_error": "In our tests on 54 crystals with direct gaps over 1.2 eV, it missed the refractive index measured below the gap by 3% on average, while Abbe numbers were about a quarter too high, and absorption near the edge was often only half the measured."}, "notes": ["The onsets share the error of HSE06's gap. In our three tests on gaps that end in an empty f level, HSE06 without spin–orbit coupling lay 0 to 1.1 eV above the measured optical gap.", "Coordinates of k are in the reciprocal axes of the conventional cell.", "The remaining notes are on the crystal's structure and ground state.", "r²SCAN leaves the 4f electron of trivalent Ce at the Fermi level, which can make an insulator a metal. A partly filled 4f shell has several states in r²SCAN, and a calculation can end in one that is up to 0.1 eV per atom above the lowest.", "Without spin–orbit coupling, the gap in r²SCAN+rVV10 of a compound of Pb, Bi or Po can be far wider than the real one, as it is in PbTe and Bi₂Te₃.", "With spin–orbit coupling a gap in r²SCAN+rVV10 is usually too narrow, so it needn't be nearer the real one than the gap without."], "caution": "Some of these results are doubtful; see the notes after them.", "values": {"refractive_index_at_long_wavelengths": 2.56, "electronic_permittivity": 6.57, "refractive_index_at_589_nm": 2.81, "refractive_index_at_589_nm_by_polarisation": {"at 34° from c": 2.56, "at 17° from a": 2.97, "along b": 2.92}, "birefringence_at_long_wavelengths": 0.395, "birefringence_at_589_nm": 0.406, "abbe_number": null, "onset_of_direct_absorption_at_1_per_μm_eV": 1.58, "onset_above_band_gap_eV": 0.36, "onset_of_direct_absorption_at_10_per_μm_eV": 2.07, "direct_absorption_at_589_nm_per_μm": 11, "efficiency_of_an_ideal_solar_cell_0.5_μm_thick_by_direct_absorption_percent": 24.4}, "structure": {"cell": {"a": 7.585, "b": 4.357, "c": 8.196, "beta": 107.46}, "sites": [["Rb", "1a", 0, 0, 0], ["Rb", "1e", 0.5, 0.5, 0], ["Pb", "1f", 0, 0.5, 0.5], ["Ce", "1g", 0.5, 0, 0.5], ["Se", "2m", 0.2569, 0, 0.703], ["Se", "2n", 0.2826, 0.5, 0.3013]], "relaxed_in": "r²SCAN+rVV10", "starting_structure": "a calculated one from the Alexandria database"}, "ground_state": {"method": "r²SCAN+rVV10", "program": "dft", "energy_above_hull_meV_per_atom": 6, "magnetic_order": "none"}, "notes_on_the_results": {"notes": ["Every transition is moved up by 0.66 eV, which makes the least direct gap 1.26 eV, as in HSE06. The band gap in HSE06 is 1.22 eV, and without phonons nothing is absorbed between the two.", "The transition across r²SCAN+rVV10's least direct gap, at the zone-boundary point k = (0.5, 0, 0), is forbidden or nearly so: its Kane energy 2|p|²/m is under 0.01 eV. The first transition at that point whose mean Kane energy is 1 eV or more lies 2.45 eV higher.", "Direct absorption that is under 1 per μm, but can still matter in a thick piece, begins at the least direct gap of 1.26 eV.", "Some polarisation reaches 1 per μm at 1.46 eV, and at 1.99 eV all of them do, a spread of 0.53 eV. The first polarisation lies along a and the last nearly perpendicular to the ab plane, 86° apart.", "Up to 8 eV, the mean ε₂, smoothed by 0.1 eV, has peaks of 3.2 at 2.5 eV, 9.2 at 4.6 eV and 9.3 at 5.6 eV.", "Light of 589 nm lies above the direct gap, so the index there is the real part of a complex one, which we haven't tested and which can change fast with the wavelength. The mean index doesn't rise from 656 nm to 486, where it is 2.90 and 2.63, so it has no Abbe number.", "Sunlight (AM1.5G) offers 38.9 mA/cm² above the band gap of 1.22 eV, of which a film 500 nm thick on a mirror, with no reflection at its front, absorbs 28.9. With only the radiative loss of a perfect absorber with that gap, a film's efficiency would be 24.4%. That is as uncertain as the absorption near the edge.", "The shift exceeds the gap that it corrects, so the strength of the absorption near the edge is uncertain. If p, d or f levels of Pb form a band edge, spin–orbit coupling mixes them, which can brighten a weak or forbidden transition, though not one that parity forbids, and can shrink the spread between polarisations. r²SCAN+rVV10 misplaces the f levels of Ce, so the transitions from or to them are unreliable.", "Spin–orbit coupling, which is left out, narrows the least direct gap by 0.10 eV, and may move the onsets by as much.", "The remaining notes are on the crystal's structure and ground state.", "Its Ce comes out tetravalent, with no moment, which is doubtful in a compound without N, O, F or Cl: in our tests Ce was trivalent in all 30 such compounds that had a gap and a measured structure, though most of their formulas ask for that. So the real crystal, if it exists, may have moments on Ce, and then a narrower gap or none, whatever the method's usual error."]}, "run_times": {"this_property": ["HSE06 single point with band energies (8 atoms, 54 k-points, bands at 9 k-points): 2.7 min on 16 vCPUs (AMD EPYC).", "r²SCAN+rVV10 single point with independent-particle optics (8 atoms, 140 k-points, 70-point k-mesh for the optics, 112 bands, k·p interpolation between the k-points): 50 s on 4 vCPUs (AMD EPYC).", "r²SCAN+rVV10 single point with independent-particle optics (8 atoms, 140 k-points, 1 k-point for the optics, 26 empty bands): 36 s on 4 vCPUs (AMD EPYC).", "Together these used 49 vCPU-minutes."]}}